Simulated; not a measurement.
{"formula": "Gd3U2O10", "space_group": "Cm", "property": "relaxed structure and formation energy", "method": {"name": "r²SCAN+U (U = 1 eV on uranium)", "program": "dft", "known_error": "On oxides and halides of Ce and uranium in our tests, it missed measured formation enthalpies by 0.04 eV per atom on average."}, "notes": ["A learned potential took the relaxation's first steps, and DFT finished it. No distortion of lower symmetry was looked for, except any that an order of spins or orbitals brings, so the crystal may be unstable against one.", "The values with spin–orbit coupling rest on a further run, with no atom moved and the spins started along c. All the others leave it out.", "The hull is built from a list of measured and predicted phases of these elements, in the same method. Most of those were relaxed by a learned potential and then loosely by DFT, which in a few left the potential's cell as it was.", "The energies of the metals with a U, and of O₂, F₂ and Cl₂, each have a shift that is fitted to measured formation enthalpies.", "A label such as Gd1 counts that element's sites, in the structure's order.", "The moments on uranium are the spins alone, without the orbital moment, which opposes the spin and is usually as large or larger. The real moments on uranium, and their order, may be quite different, or they may vanish.", "Uranium has no stable isotope, so this crystal is radioactive.", "The formation energy isn't corrected for spin–orbit coupling.", "In our tests on UO₂, CeO₂ and CeF₃, the gap in r²SCAN+U was about 1 to 3 eV too narrow (against the measured gaps in Chen and Kaltsoyannis, J. Phys. Chem. C 126, 11426, 2022; Lukens et al., Chemical Science, 2023; and Itoh et al., Journal of Luminescence, 2009).", "With spin–orbit coupling a gap in r²SCAN+U is usually too narrow, so it needn't be nearer the real one than the gap without.", "r²SCAN+U can choose the wrong magnetic order, or give one to a crystal that really has none.", "With a U, an order of the f orbitals can distort a crystal far more than it really does."], "caution": "Some of these results are doubtful; see the notes after them.", "values": {"formation_energy_eV_per_atom": -3.695, "energy_above_hull_meV_per_atom": 9, "band_gap_eV": 1.1, "gap_is_direct": false, "least_direct_gap_eV": 1.2, "density_g_per_cm3": 9.45, "volume_Å3_per_atom": 12.98, "magnetic_order": "ferrimagnetic", "kind_of_order_is_decided_in_this_method": false, "net_moment_μB_per_formula_unit": 6.0, "band_gap_with_spin_orbit_eV": 0.85, "dimensions_of_bonding": 3, "is_polar": true, "nearest_neighbours_Å": {"U–O": 2.14, "Gd–O": 2.34}, "neighbours": {"Gd1, Gd2 and Gd3": "8 O at 2.34 to 2.42 Å [GdO₈ cube]", "U1": "8 O at 2.14 to 2.37 Å [UO₈ cube]", "U2": "8 O at 2.16 to 2.43 Å [UO₈ cube]", "O1, O2 and O5": "2 U at 2.17 to 2.43 Å and 2 Gd at 2.34 to 2.40 Å", "O3 and O4": "1 U at 2.14 to 2.16 Å and 3 Gd at 2.38 to 2.42 Å"}, "shortest_distances_of_other_pairs_Å": {"Gd–Gd": 3.7, "Gd–U": 3.71, "U–U": 3.84}, "lowest_mixture_of_other_formulas": [{"formula": "Gd2UO6", "space_group": "Immm", "share_of_atoms": 0.6, "formation_energy_eV_per_atom": -3.675, "structure_is_by_analogy": true}, {"formula": "GdUO4", "space_group": "R-3m", "share_of_atoms": 0.4, "formation_energy_eV_per_atom": -3.747, "structure_is_by_analogy": true}], "energy_above_that_mixture_meV_per_atom": 9}, "structure": {"cell": {"a": 11.807, "b": 5.38, "c": 8.38, "beta": 133}, "sites": [["Gd", "2a", 0, 0, 0], ["Gd", "2a", 0.2035, 0, 0.8075], ["Gd", "2a", 0.6018, 0, 0.402], ["U", "2a", 0.4061, 0, 0.609], ["U", "2a", 0.8004, 0, 0.1997], ["O", "4b", 0.0957, 0.2695, 0.8959], ["O", "4b", 0.2109, 0.2473, 0.3006], ["O", "4b", 0.3066, 0.2383, 0.6909], ["O", "4b", 0.3966, 0.2572, 0.1122], ["O", "4b", 0.4981, 0.244, 0.5142]], "relaxed_in": "r²SCAN+U (U = 1 eV on uranium)", "before_relaxation": {"source": "a guess, made by putting other elements into another crystal's structure, and relaxing or resizing it with learned potentials", "space_group": "C2/m", "cell": {"a": 11.802, "b": 5.371, "c": 8.368, "beta": 133.17}, "sites": [["Gd", "2a", 0, 0, 0], ["Gd", "4i", 0.3981, 0, 0.5964], ["U", "4i", 0.1976, 0, 0.7958], ["O", "4h", 0, 0.2301, 0.5], ["O", "8j", 0.107, 0.2487, 0.8945], ["O", "8j", 0.2052, 0.2596, 0.2897]]}}, "notes_on_the_results": {"notes": ["The crystal's relaxation began in space group C2/m with 15 atoms in the primitive cell, and didn't keep that symmetry.", "Through its 8 O, each Gd shares edges with 6 Gd and 6 U. Through its 8 O, each U shares edges with 9 Gd and 3 U.", "The formation energy is relative to ferromagnetic hcp Gd, uranium's fitted energy and O₂'s fitted energy.", "Another structure of this formula, one built by analogy with a form of La₃U₂O₁₀, in space group P-1, lies 9 meV per atom below the crystal. That structure has a formation energy of −3.704 eV per atom and 13.0 Å³ per atom, and is listed with 30 atoms in its primitive cell. On its own mesh of k-points, that structure's gap is 0.7 eV in r²SCAN+U (a full calculation may find another magnetic order, and a gap that differs by about 1 eV).", "The magnetic order is undecided, since the lowest states are too close to rank with confidence.", "Against the structure on which the magnetic orders were first compared, the lowest one's relaxation shifts atoms by up to 0.05 Å.", "Occupations of the f shells' natural orbitals, out of 1 for each spin, with U = 1 eV on uranium: U2, majority 0.96, 0.27, 0.22, 0.10 × 2, 0.08 × 2 and minority 0.21, 0.15, 0.10, 0.09, 0.08 × 2, 0.04; U1, majority 0.30, 0.25, 0.23, 0.19, 0.11 × 2, 0.10 and minority 0.29, 0.24, 0.19, 0.16, 0.11 × 2, 0.09. These 5f orbitals are found without spin–orbit coupling, which would mix them, so the real states are combinations of them.", "The electrons with a U may settle in several states, and this is the lowest that a search found in this cell. The orbitals with a U have less symmetry than the starting structure, and the atoms were free to follow.", "The band gap is indirect, from the zone-boundary point k = (0.5, 0.5, −0.5) to the zone-boundary point k = (1, 0, 0). Both edges of the gap belong to the minority spin. The least direct gap within one spin lies at the zone-boundary point k = (0, 0, 0.5). Here k is in the reciprocal axes of the conventional cell."]}, "run_times": {"relaxation_and_ground_state": ["The learned potential PET-OMat, first guess at the structure, which DFT may not use (15 atoms): 9 s on 4 vCPUs (AMD EPYC).", "r²SCAN+U single point, 44 runs (spin-polarised): from 46 s (15 atoms, 45 k-points) to 4.1 min (30 atoms, 18 k-points, light settings) on 4 vCPUs (Intel Xeon), summing to 84 min.", "r²SCAN+U single point, 43 runs (spin-polarised): from 25 s (30 atoms, 36 k-points, light settings) to 4.7 min (30 atoms, 120 k-points) on 16 vCPUs, summing to 57 min.", "r²SCAN+U search for the lowest filling of the orbitals, 3 runs (15 atoms, 18 k-points, spin-polarised, light settings): 54 s to 5.9 min each on 4 vCPUs (Intel Xeon), summing to 9.7 min.", "r²SCAN+U relaxation, 3 runs (15 atoms, spin-polarised): from 53 s (45 k-points, 2 steps) to 5.2 min (96 k-points, 10 steps) on 16 vCPUs (Intel Xeon), summing to 7.9 min.", "r²SCAN+U single point with band energies, 2 runs (15 atoms, 240 k-points, spin-polarised): 2.2 min (bands at 53 k-points) and 3.2 min (bands at 104 k-points) on 16 vCPUs (Intel Xeon).", "r²SCAN+U single point with band energies (15 atoms, 36 k-points, bands at 15 k-points, spin-polarised): 77 s on 4 vCPUs (Intel Xeon).", "r²SCAN+U+SOC single point with band energies, 2 runs (15 atoms, 36 k-points): 13 min (bands at 15 k-points) and 19 min (with a search for the band edges over many further k-points) on 16 vCPUs (Intel Xeon).", "Together these used 33 vCPU-hours."]}}